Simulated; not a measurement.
{"formula": "Fe3Co7", "space_group": "C2/m", "property": "orbital make-up of the electronic states", "method": {"name": "r²SCAN, with Löwdin's projections of the states", "program": "our DFT code", "known_error": "In our tests on 61 crystals, our DFT code and VASP agreed within 0.05 eV on a centre and 1 point on a share nine times in ten, but another choice of orbitals often changes a share by 10 to 60% of itself, and typically moves a centre by 0.1 eV, or by 0.3 for an early metal's d and 0.7 for a metal's p."}, "notes": ["Our DFT code projects the states on free atoms' orbitals, made orthogonal by Löwdin's method, and our own script averages over energy, so counts and shares are approximate.", "A shell's centre is the mean energy of the middle 80% of its filled states, over all its element's atoms, and its marks are the means around their 10% and 90% points. Its count includes its share of the bonds, so a formally empty shell has one too.", "Energies are from the Fermi level, and states are counted down to −12 eV. A shell may have gaps between its marks, so its centre is a mean and needn't be a level. Weight in a distant band can pull a mark far out, and the centre too.", "Densities of states are of both spins, and are converged to about 5%, except beside narrow peaks and in dips. Those at the Fermi level are averaged over about 0.1 eV, so beside a steep edge they take in its tail.", "The rest of the states lies in shells that aren't named, such as most elements' outer s, or in no orbital, as between the atoms. Most metals' empty p shells aren't projected on, so their neighbours' counts and shares take in part of that weight.", "The remaining notes are on the crystal's structure and ground state.", "r²SCAN puts the magnetic metals Cr, Fe and Co too low in energy beside many of their compounds, so one that has been made can seem unstable, most of all where that element is among its competing phases.", "r²SCAN can give a metal moments that are too large, or that the real one lacks, and can choose the wrong order."], "caution": "The crystal's structure or ground state is in some doubt; see the notes after the results.", "values": {"filled_shells": {"Fe 3d": {"electrons_per_atom": 6.7, "centre_eV": -3.36, "lower_mark_eV": -5.4, "upper_mark_eV": -1.6}, "Co 3d": {"electrons_per_atom": 7.7, "centre_eV": -3.15, "lower_mark_eV": -5.2, "upper_mark_eV": -1.5}}, "states_at_the_fermi_level_per_eV_per_atom": 0.71, "mean_states_per_eV_per_atom_in_ranges_from_the_fermi_level": {"−1.5 to 0 eV": 0.46, "−0.3 to 0 eV": 0.69, "0 to 0.3 eV": 0.77, "0 to 1.5 eV": 1.17}, "shares_at_the_fermi_level_percent": {"Co 3d": 65, "Fe 3d": 21, "the rest": 14}, "states_at_the_fermi_level_per_eV_per_atom_of_its_element": {"Fe 3d": 0.48, "Co 3d": 0.66}}, "structure": {"cell": {"a": 11.973, "b": 3.988, "c": 4.891, "beta": 105.83}, "sites": [["Fe", "2a", 0, 0, 0], ["Fe", "4i", 0.2012, 0, 0.7983], ["Co", "2c", 0, 0, 0.5], ["Co", "4i", 0.2001, 0, 0.299], ["Co", "4i", 0.3999, 0, 0.0991], ["Co", "4i", 0.4014, 0, 0.5978]], "relaxed_in": "r²SCAN", "starting_structure": "a calculated one from the Alexandria database"}, "ground_state": {"method": "r²SCAN", "program": "our DFT code", "energy_above_hull_meV_per_atom": 17, "magnetic_order": "ferromagnetic"}, "notes_on_the_results": {"notes": ["Within 1.5 eV of the Fermi level the density of states, per eV and atom and averaged over about 0.1 eV, is highest (1.87) at +1.35 eV. Within 1.5 eV of the Fermi level it is lowest (0.17) at −0.70 eV.", "The remaining notes are on the crystal's structure and ground state.", "The crystal's relaxation moved far from the starting structure."]}, "run_times": {"this_property": ["Our DFT code, r²SCAN single point with density of states (10 atoms, 800 k-points, 4,046-point k-mesh for the density of states, spin-polarised): 3.0 min on 16 vCPUs (AMD EPYC)."]}}